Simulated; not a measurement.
{"formula": "Ba3SiO5", "space_group": "I4/mcm", "property": "Raman spectrum", "method": {"name": "harmonic modes at Γ, from force constants, Born charges and Raman tensors by perturbation theory in r²SCAN, with Placzek's formula for a powder's areas at 532 nm and 300 K, off resonance", "program": "The DFT code, with our own scripts for the modes, their symmetries and their areas", "known_error": "In our tests on 40 insulators, half of 110 measured Raman lines were met within 1.4%, and nine in ten within 7%; the line of largest area was the one that is measured strongest in 8 of 10 crystals (whose spectra we took from memory), and no efficiency was set against a measured one."}, "notes": ["Strongest means of largest area. Widths aren't calculated, and a narrow line may stand taller.", "The remaining notes are on the crystal's structure and ground state.", "The gap in r²SCAN is typically 20 to 30% too narrow, by our tests."], "structure": {"cell": {"a": 7.299, "c": 11.274}, "sites": [["Ba", "4a", 0, 0, 0.25], ["Ba", "8h", 0.1825, 0.6825, 0], ["Si", "4b", 0, 0.5, 0.25], ["O", "4c", 0, 0, 0], ["O", "16l", 0.1272, 0.6272, 0.3373]], "relaxed_in": "r²SCAN", "starting_structure": "a measured one from the Crystallography Open Database"}, "values": {"lines_allowed_by_symmetry": 15, "strongest_line_cm-1": 820, "strongest_line_percent_of_area": 30, "strongest_line_efficiency_1e-9_per_cm_per_sr": 28, "total_efficiency_1e-9_per_cm_per_sr": 94, "lines": [{"frequency_cm-1": 43, "symmetry": "Eg", "area_percent_of_strongest": null, "kinetic_energy_and_motion": "Ba 91%"}, {"frequency_cm-1": 79, "symmetry": "B1g", "area_percent_of_strongest": 70, "kinetic_energy_and_motion": "Ba 100%"}, {"frequency_cm-1": 91, "symmetry": "Eg", "area_percent_of_strongest": 22, "kinetic_energy_and_motion": "Ba 69%, O 23%"}, {"frequency_cm-1": 104, "symmetry": "A1g", "area_percent_of_strongest": 1, "kinetic_energy_and_motion": "Ba 100%"}, {"frequency_cm-1": 130, "symmetry": "B2g", "area_percent_of_strongest": 1, "kinetic_energy_and_motion": "Ba 82%"}, {"frequency_cm-1": 140, "symmetry": "Eg", "area_percent_of_strongest": 20, "kinetic_energy_and_motion": "O 53%, Ba 39%"}, {"frequency_cm-1": 197, "symmetry": "Eg", "area_percent_of_strongest": 20, "kinetic_energy_and_motion": "O 88%; turns SiO₄ groups"}, {"frequency_cm-1": 203, "symmetry": "B2g", "area_percent_of_strongest": 12, "kinetic_energy_and_motion": "O 64%, Si 18%, Ba 18%; shifts SiO₄ groups"}, {"frequency_cm-1": 320, "symmetry": "B1g", "area_percent_of_strongest": 20, "kinetic_energy_and_motion": "O 100%; bends SiO₄ groups"}, {"frequency_cm-1": 399, "symmetry": "A1g", "area_percent_of_strongest": 16, "kinetic_energy_and_motion": "O 100%; bends SiO₄ groups"}, {"frequency_cm-1": 486, "symmetry": "Eg", "area_percent_of_strongest": 23, "kinetic_energy_and_motion": "O 75%, Si 24%; bends SiO₄ groups"}, {"frequency_cm-1": 518, "symmetry": "B2g", "area_percent_of_strongest": 7, "kinetic_energy_and_motion": "O 71%, Si 28%; bends SiO₄ groups"}, {"frequency_cm-1": 820, "symmetry": "A1g", "area_percent_of_strongest": 100, "kinetic_energy_and_motion": "O 100%; stretches Si–O symmetrically"}, {"frequency_cm-1": 877, "symmetry": "Eg", "area_percent_of_strongest": 22, "kinetic_energy_and_motion": "O 54%, Si 46%; stretches Si–O antisymmetrically"}, {"frequency_cm-1": 898, "symmetry": "B2g", "area_percent_of_strongest": 2, "kinetic_energy_and_motion": "O 53%, Si 47%; stretches Si–O antisymmetrically"}], "optical_modes_by_where_symmetry_allows_them": {"Raman": "3A1g + 2B1g + 4B2g + 6Eg", "infrared": "5A2u + 8Eu", "neither Raman nor infrared": "2A1u + 3A2g + 3B1u + B2u"}, "mean_electronic_permittivity": 3.56}, "ground_state": {"method": "r²SCAN", "program": "dft", "energy_above_hull_meV_per_atom": 0, "magnetic_order": "none"}, "notes_on_the_results": {"notes": ["Its lines under 50 cm⁻¹ aren't counted among the strongest, in the shares or in the efficiencies. They lie close to the laser's own line, and their areas go nearly as the inverse square of an unsure frequency. As calculated, and in percent of the strongest line above 50 cm⁻¹, the area is 26 at 43 cm⁻¹.", "A separate calculation of its harmonic spectrum, by frozen waves, found no imaginary mode at its own wavevectors."]}, "run_times": {"this_property": ["r²SCAN DFPT Γ-point phonons, permittivity and Born charges with their ground state (18 atoms, 32 k-points, 64-point k-mesh for the field's response in a reduced basis): 3.0 min on 16 vCPUs (AMD EPYC).", "r²SCAN DFPT Raman tensors and χ⁽²⁾ with their ground state (18 atoms, 3×3×3 k-mesh, 4×4×4 k-mesh for the field's response in a reduced basis): 9.8 min on 16 vCPUs (AMD EPYC).", "Together these used 3.4 vCPU-hours."]}}